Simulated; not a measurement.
{"series": "A film of a polar (Pca2₁) fluorite-type crystal (111), 6 cation planes thick, at the polar bulk's lattice, between Cr(111) electrodes", "what_changes": "the film", "about": "These values are gathered from the members' own records, and the series may have further members that aren't given here. A pair of members is compared in the methods that have both. The methods disagree on it if two put it in opposite orders, each by more than any stated margin, and it's otherwise too close to tell if one is within that margin. Signs are counted likewise. A percentage is null where the mean size is within the margin. Agreement between methods doesn't show that they're right.", "quantities": [{"quantity": "the electron barrier at the top electrode, with the polarisation pointing towards it, with HSE06's band edges, in eV", "methods_and_checks": ["Each is a shorted, periodic stack at 0 K, relaxed in r²SCAN+rVV10 in VASP from one domain, with interfaces that the learned potential PET-MAD proposed. The other methods are single points on that structure. The electrodes are strained onto the film, by amounts and in cells that can differ between members. An alloy is one ordered arrangement. A stack with an electrode of pure Fe, Co or Ni has collinear spin, and any other has no spin, even if it's magnetic. A barrier is the distance from the Fermi level to the film's band edge, extrapolated to its outermost cations along the straight line of the electrostatic potential at its middle's atoms, whose slope is the field. In a polar (001) fluorite that line is fitted with a tail from each face, which falls to 31% a plane, so its field is the one that the middle would have without the faces' distortions. The values with HSE06's edges are r²SCAN+rVV10's, moved by HSE06's shift of the edge in the film's bulk, so for one bulk their changes are r²SCAN+rVV10's own. These ideal interfaces miss our marks against measured ones, which are rough, oxidised and full of defects. Our 52 barriers with HSE06's edges are a mean of 0.6 eV (28%) off, counting three that we couldn't calculate as wholly wrong, and their changes between electrodes 0.47 eV (94%), with 71% of signs right. In GaN the Fermi level always came out too near the valence band, by up to 1.2 eV. In our own tests, HSE06 in the whole stack differed from its edges alone by a mean of 0.15 eV, and by up to 0.7 (25%). An electrode twice as thick moved two stacks' barriers by up to 0.07 eV (3%), and Quantum ESPRESSO matched VASP's PBEsol barriers to a mean of 0.01 eV (under 1%). Faces of nearly the same energy can have very different barriers, and the search can miss a lower one. Between HfO₂, Hf₀.₅Zr₀.₅O₂ and ZrO₂ on one electrode, beyond the usual shift between those films, 30% of the barriers differed by over 0.25 eV (14% of their mean), and the worst by 2.5 eV, which can reverse the change on switching. So such a difference may come from the face that was found, and not from the film or electrode."], "members": [{"member": "HfO₂", "note": "Its cell has 45 Å², with an electrode strained by up to 6%. It has doubts on spin.", "HSE06's edges on r²SCAN+rVV10's line-up": 2.26}, {"member": "Hf₀.₅Zr₀.₅O₂", "note": "Its cell has 45 Å², with an electrode strained by up to 6%. It has doubts on spin.", "HSE06's edges on r²SCAN+rVV10's line-up": 1.91}, {"member": "ZrO₂", "note": "Its cell has 46 Å², with an electrode strained by up to 7%. It has doubts on a distorted electrode and spin.", "HSE06's edges on r²SCAN+rVV10's line-up": 1.74}]}, {"quantity": "the electron barrier at the top electrode, with the polarisation pointing towards it, in eV", "methods_and_checks": ["Each is a shorted, periodic stack at 0 K, relaxed in r²SCAN+rVV10 in VASP from one domain, with interfaces that the learned potential PET-MAD proposed. The other methods are single points on that structure. The electrodes are strained onto the film, by amounts and in cells that can differ between members. An alloy is one ordered arrangement. A stack with an electrode of pure Fe, Co or Ni has collinear spin, and any other has no spin, even if it's magnetic. A barrier is the distance from the Fermi level to the film's band edge, extrapolated to its outermost cations along the straight line of the electrostatic potential at its middle's atoms, whose slope is the field. In a polar (001) fluorite that line is fitted with a tail from each face, which falls to 31% a plane, so its field is the one that the middle would have without the faces' distortions. These ideal interfaces miss our marks against measured ones, which are rough, oxidised and full of defects. Our 52 barriers with HSE06's edges are a mean of 0.6 eV (28%) off, counting three that we couldn't calculate as wholly wrong, and their changes between electrodes 0.47 eV (94%), with 71% of signs right. In GaN the Fermi level always came out too near the valence band, by up to 1.2 eV. In our own tests, HSE06 in the whole stack differed from its edges alone by a mean of 0.15 eV, and by up to 0.7 (25%). An electrode twice as thick moved two stacks' barriers by up to 0.07 eV (3%), and Quantum ESPRESSO matched VASP's PBEsol barriers to a mean of 0.01 eV (under 1%). Faces of nearly the same energy can have very different barriers, and the search can miss a lower one. Between HfO₂, Hf₀.₅Zr₀.₅O₂ and ZrO₂ on one electrode, beyond the usual shift between those films, 30% of the barriers differed by over 0.25 eV (14% of their mean), and the worst by 2.5 eV, which can reverse the change on switching. So such a difference may come from the face that was found, and not from the film or electrode."], "members": [{"member": "HfO₂", "note": "Its cell has 45 Å², with an electrode strained by up to 6%. It has doubts on spin.", "r²SCAN+rVV10": 1.84, "PBEsol": 1.58, "LDA": 1.49, "RPBE": 1.7}, {"member": "Hf₀.₅Zr₀.₅O₂", "note": "Its cell has 45 Å², with an electrode strained by up to 6%. It has doubts on spin.", "r²SCAN+rVV10": 1.48, "PBEsol": 1.26, "LDA": 1.2, "RPBE": 1.32}, {"member": "ZrO₂", "note": "Its cell has 46 Å², with an electrode strained by up to 7%. It has doubts on a distorted electrode and spin.", "r²SCAN+rVV10": 1.33, "PBEsol": 1.11, "LDA": 1.07, "RPBE": 1.17}], "agreement": {"margin": 0.05, "all methods": {"on_each_member's_sign": {"agree": 3, "disagree": 0}, "on_each_pair's_order": {"agree": 3, "disagree": 0}}, "PBEsol against r²SCAN+rVV10": {"on_each_member's_sign": {"agree": 3, "disagree": 0}, "on_each_pair's_order": {"agree": 3, "disagree": 0}, "mean_difference": -0.233, "mean_absolute_difference_as_percent_of_the_mean_size": 15.1, "mean_absolute_difference_in_changes_between_members_as_percent_of_their_mean_size": 7.8}, "LDA against r²SCAN+rVV10": {"on_each_member's_sign": {"agree": 3, "disagree": 0}, "on_each_pair's_order": {"agree": 3, "disagree": 0}, "mean_difference": -0.297, "mean_absolute_difference_as_percent_of_the_mean_size": 19.1, "mean_absolute_difference_in_changes_between_members_as_percent_of_their_mean_size": 17.6}, "RPBE against r²SCAN+rVV10": {"on_each_member's_sign": {"agree": 3, "disagree": 0}, "on_each_pair's_order": {"agree": 3, "disagree": 0}, "mean_difference": -0.153, "mean_absolute_difference_as_percent_of_the_mean_size": 9.9, "mean_absolute_difference_in_changes_between_members_as_percent_of_their_mean_size": 3.9}}}, {"quantity": "the electron barrier at the top electrode, with the polarisation pointing away from it, with HSE06's band edges, in eV", "methods_and_checks": ["Each is a shorted, periodic stack at 0 K, relaxed in r²SCAN+rVV10 in VASP from one domain, with interfaces that the learned potential PET-MAD proposed. The other methods are single points on that structure. The electrodes are strained onto the film, by amounts and in cells that can differ between members. An alloy is one ordered arrangement. A stack with an electrode of pure Fe, Co or Ni has collinear spin, and any other has no spin, even if it's magnetic. A barrier is the distance from the Fermi level to the film's band edge, extrapolated to its outermost cations along the straight line of the electrostatic potential at its middle's atoms, whose slope is the field. In a polar (001) fluorite that line is fitted with a tail from each face, which falls to 31% a plane, so its field is the one that the middle would have without the faces' distortions. The values with HSE06's edges are r²SCAN+rVV10's, moved by HSE06's shift of the edge in the film's bulk, so for one bulk their changes are r²SCAN+rVV10's own. These ideal interfaces miss our marks against measured ones, which are rough, oxidised and full of defects. Our 52 barriers with HSE06's edges are a mean of 0.6 eV (28%) off, counting three that we couldn't calculate as wholly wrong, and their changes between electrodes 0.47 eV (94%), with 71% of signs right. In GaN the Fermi level always came out too near the valence band, by up to 1.2 eV. In our own tests, HSE06 in the whole stack differed from its edges alone by a mean of 0.15 eV, and by up to 0.7 (25%). An electrode twice as thick moved two stacks' barriers by up to 0.07 eV (3%), and Quantum ESPRESSO matched VASP's PBEsol barriers to a mean of 0.01 eV (under 1%). Faces of nearly the same energy can have very different barriers, and the search can miss a lower one. Between HfO₂, Hf₀.₅Zr₀.₅O₂ and ZrO₂ on one electrode, beyond the usual shift between those films, 30% of the barriers differed by over 0.25 eV (14% of their mean), and the worst by 2.5 eV, which can reverse the change on switching. So such a difference may come from the face that was found, and not from the film or electrode."], "members": [{"member": "HfO₂", "note": "Its cell has 45 Å², with an electrode strained by up to 6%. It has doubts on spin.", "HSE06's edges on r²SCAN+rVV10's line-up": 1.8}, {"member": "Hf₀.₅Zr₀.₅O₂", "note": "Its cell has 45 Å², with an electrode strained by up to 6%. It has doubts on spin.", "HSE06's edges on r²SCAN+rVV10's line-up": 1.49}, {"member": "ZrO₂", "note": "Its cell has 46 Å², with an electrode strained by up to 7%. It has doubts on a distorted electrode and spin.", "HSE06's edges on r²SCAN+rVV10's line-up": 1.35}]}, {"quantity": "the electron barrier at the top electrode, with the polarisation pointing away from it, in eV", "methods_and_checks": ["Each is a shorted, periodic stack at 0 K, relaxed in r²SCAN+rVV10 in VASP from one domain, with interfaces that the learned potential PET-MAD proposed. The other methods are single points on that structure. The electrodes are strained onto the film, by amounts and in cells that can differ between members. An alloy is one ordered arrangement. A stack with an electrode of pure Fe, Co or Ni has collinear spin, and any other has no spin, even if it's magnetic. A barrier is the distance from the Fermi level to the film's band edge, extrapolated to its outermost cations along the straight line of the electrostatic potential at its middle's atoms, whose slope is the field. In a polar (001) fluorite that line is fitted with a tail from each face, which falls to 31% a plane, so its field is the one that the middle would have without the faces' distortions. These ideal interfaces miss our marks against measured ones, which are rough, oxidised and full of defects. Our 52 barriers with HSE06's edges are a mean of 0.6 eV (28%) off, counting three that we couldn't calculate as wholly wrong, and their changes between electrodes 0.47 eV (94%), with 71% of signs right. In GaN the Fermi level always came out too near the valence band, by up to 1.2 eV. In our own tests, HSE06 in the whole stack differed from its edges alone by a mean of 0.15 eV, and by up to 0.7 (25%). An electrode twice as thick moved two stacks' barriers by up to 0.07 eV (3%), and Quantum ESPRESSO matched VASP's PBEsol barriers to a mean of 0.01 eV (under 1%). Faces of nearly the same energy can have very different barriers, and the search can miss a lower one. Between HfO₂, Hf₀.₅Zr₀.₅O₂ and ZrO₂ on one electrode, beyond the usual shift between those films, 30% of the barriers differed by over 0.25 eV (14% of their mean), and the worst by 2.5 eV, which can reverse the change on switching. So such a difference may come from the face that was found, and not from the film or electrode."], "members": [{"member": "HfO₂", "note": "Its cell has 45 Å², with an electrode strained by up to 6%. It has doubts on spin.", "r²SCAN+rVV10": 1.38, "PBEsol": 1.17, "LDA": 1.1, "RPBE": 1.27}, {"member": "Hf₀.₅Zr₀.₅O₂", "note": "Its cell has 45 Å², with an electrode strained by up to 6%. It has doubts on spin.", "r²SCAN+rVV10": 1.07, "PBEsol": 0.9, "LDA": 0.85, "RPBE": 0.94}, {"member": "ZrO₂", "note": "Its cell has 46 Å², with an electrode strained by up to 7%. It has doubts on a distorted electrode and spin.", "r²SCAN+rVV10": 0.94, "PBEsol": 0.78, "LDA": 0.75, "RPBE": 0.82}], "agreement": {"margin": 0.05, "all methods": {"on_each_member's_sign": {"agree": 3, "disagree": 0}, "on_each_pair's_order": {"agree": 3, "disagree": 0}}, "PBEsol against r²SCAN+rVV10": {"on_each_member's_sign": {"agree": 3, "disagree": 0}, "on_each_pair's_order": {"agree": 3, "disagree": 0}, "mean_difference": -0.18, "mean_absolute_difference_as_percent_of_the_mean_size": 15.9, "mean_absolute_difference_in_changes_between_members_as_percent_of_their_mean_size": 11.4}, "LDA against r²SCAN+rVV10": {"on_each_member's_sign": {"agree": 3, "disagree": 0}, "on_each_pair's_order": {"agree": 3, "disagree": 0}, "mean_difference": -0.23, "mean_absolute_difference_as_percent_of_the_mean_size": 20.4, "mean_absolute_difference_in_changes_between_members_as_percent_of_their_mean_size": 20.5}, "RPBE against r²SCAN+rVV10": {"on_each_member's_sign": {"agree": 3, "disagree": 0}, "on_each_pair's_order": {"agree": 3, "disagree": 0}, "mean_difference": -0.12, "mean_absolute_difference_as_percent_of_the_mean_size": 10.6, "mean_absolute_difference_in_changes_between_members_as_percent_of_their_mean_size": 4.5}}}, {"quantity": "the upward polarisation in the film's middle, as a share of the bulk's at the same strain, after relaxing from the upward state", "methods_and_checks": ["Each is a shorted, periodic stack at 0 K, relaxed in r²SCAN+rVV10 in VASP from one domain, with interfaces that the learned potential PET-MAD proposed. The other methods are single points on that structure. The electrodes are strained onto the film, by amounts and in cells that can differ between members. An alloy is one ordered arrangement. A stack with an electrode of pure Fe, Co or Ni has collinear spin, and any other has no spin, even if it's magnetic. The barriers' changes on switching also miss our mark. Eight are a mean of 0.7 eV (130%) from measured ones, which is worse than guessing no change. SrRuO₃'s screening length on BaTiO₃ is 2.1 and 3.4 times two measured ones. An electrode twice as thick moved two stacks' changes by 0.05 eV (14 and 10%). Faces of nearly the same energy can have very different barriers, and the search can miss a lower one. Between HfO₂, Hf₀.₅Zr₀.₅O₂ and ZrO₂ on one electrode, beyond the usual shift between those films, 30% of the barriers differed by over 0.25 eV (14% of their mean), and the worst by 2.5 eV, which can reverse the change on switching. So such a difference may come from the face that was found, and not from the film or electrode."], "members": [{"member": "HfO₂", "note": "Its cell has 45 Å², with an electrode strained by up to 6%. It has doubts on spin.", "r²SCAN+rVV10": 1.18}, {"member": "Hf₀.₅Zr₀.₅O₂", "note": "Its cell has 45 Å², with an electrode strained by up to 6%. It has doubts on spin.", "r²SCAN+rVV10": 1.19}, {"member": "ZrO₂", "note": "Its cell has 46 Å², with an electrode strained by up to 7%. It has doubts on a distorted electrode and spin.", "r²SCAN+rVV10": 1.21}]}, {"quantity": "the top electrode's electron barrier with the polarisation pointing away from it, less that with it pointing towards it, in eV", "methods_and_checks": ["Each is a shorted, periodic stack at 0 K, relaxed in r²SCAN+rVV10 in VASP from one domain, with interfaces that the learned potential PET-MAD proposed. The other methods are single points on that structure. The electrodes are strained onto the film, by amounts and in cells that can differ between members. An alloy is one ordered arrangement. A stack with an electrode of pure Fe, Co or Ni has collinear spin, and any other has no spin, even if it's magnetic. A barrier is the distance from the Fermi level to the film's band edge, extrapolated to its outermost cations along the straight line of the electrostatic potential at its middle's atoms, whose slope is the field. In a polar (001) fluorite that line is fitted with a tail from each face, which falls to 31% a plane, so its field is the one that the middle would have without the faces' distortions. A cubic electrode on a perovskite starts from one registry in both polarities, and otherwise each polarity has its own lowest interfaces. A change in their bonding can outweigh the imperfect screening, and reverse the sign. The barriers' changes on switching also miss our mark. Eight are a mean of 0.7 eV (130%) from measured ones, which is worse than guessing no change. SrRuO₃'s screening length on BaTiO₃ is 2.1 and 3.4 times two measured ones. An electrode twice as thick moved two stacks' changes by 0.05 eV (14 and 10%). Faces of nearly the same energy can have very different barriers, and the search can miss a lower one. Between HfO₂, Hf₀.₅Zr₀.₅O₂ and ZrO₂ on one electrode, beyond the usual shift between those films, 30% of the barriers differed by over 0.25 eV (14% of their mean), and the worst by 2.5 eV, which can reverse the change on switching. So such a difference may come from the face that was found, and not from the film or electrode."], "members": [{"member": "HfO₂", "note": "Its cell has 45 Å², with an electrode strained by up to 6%. It has doubts on spin.", "r²SCAN+rVV10": -0.46, "PBEsol": -0.41, "LDA": -0.39, "RPBE": -0.43}, {"member": "Hf₀.₅Zr₀.₅O₂", "note": "Its cell has 45 Å², with an electrode strained by up to 6%. It has doubts on spin.", "r²SCAN+rVV10": -0.42, "PBEsol": -0.36, "LDA": -0.35, "RPBE": -0.38}, {"member": "ZrO₂", "note": "Its cell has 46 Å², with an electrode strained by up to 7%. It has doubts on a distorted electrode and spin.", "r²SCAN+rVV10": -0.39, "PBEsol": -0.33, "LDA": -0.32, "RPBE": -0.35}], "agreement": {"margin": 0.05, "all methods": {"on_each_member's_sign": {"agree": 3, "disagree": 0}, "on_each_pair's_order": {"agree": 1, "disagree": 0, "too_close_to_tell": 2}}, "PBEsol against r²SCAN+rVV10": {"on_each_member's_sign": {"agree": 3, "disagree": 0}, "on_each_pair's_order": {"agree": 1, "disagree": 0, "too_close_to_tell": 2}, "mean_difference": 0.0567, "mean_absolute_difference_as_percent_of_the_mean_size": 13.4, "mean_absolute_difference_in_changes_between_members_as_percent_of_their_mean_size": null}, "LDA against r²SCAN+rVV10": {"on_each_member's_sign": {"agree": 3, "disagree": 0}, "on_each_pair's_order": {"agree": 1, "disagree": 0, "too_close_to_tell": 2}, "mean_difference": 0.07, "mean_absolute_difference_as_percent_of_the_mean_size": 16.5, "mean_absolute_difference_in_changes_between_members_as_percent_of_their_mean_size": null}, "RPBE against r²SCAN+rVV10": {"on_each_member's_sign": {"agree": 3, "disagree": 0}, "on_each_pair's_order": {"agree": 1, "disagree": 0, "too_close_to_tell": 2}, "mean_difference": 0.0367, "mean_absolute_difference_as_percent_of_the_mean_size": 8.7, "mean_absolute_difference_in_changes_between_members_as_percent_of_their_mean_size": null}}}, {"quantity": "the top electrode's effective screening length, in Å", "methods_and_checks": ["Each is a shorted, periodic stack at 0 K, relaxed in r²SCAN+rVV10 in VASP from one domain, with interfaces that the learned potential PET-MAD proposed. The other methods are single points on that structure. The electrodes are strained onto the film, by amounts and in cells that can differ between members. An alloy is one ordered arrangement. A stack with an electrode of pure Fe, Co or Ni has collinear spin, and any other has no spin, even if it's magnetic. A barrier is the distance from the Fermi level to the film's band edge, extrapolated to its outermost cations along the straight line of the electrostatic potential at its middle's atoms, whose slope is the field. In a polar (001) fluorite that line is fitted with a tail from each face, which falls to 31% a plane, so its field is the one that the middle would have without the faces' distortions. The effective screening length is ε₀ times the barrier's change on switching, over the displacement field's. A cubic electrode on a perovskite starts from one registry in both polarities, and otherwise each polarity has its own lowest interfaces. A change in their bonding can outweigh the imperfect screening, and reverse the sign. The barriers' changes on switching also miss our mark. Eight are a mean of 0.7 eV (130%) from measured ones, which is worse than guessing no change. SrRuO₃'s screening length on BaTiO₃ is 2.1 and 3.4 times two measured ones. An electrode twice as thick moved two stacks' changes by 0.05 eV (14 and 10%). Faces of nearly the same energy can have very different barriers, and the search can miss a lower one. Between HfO₂, Hf₀.₅Zr₀.₅O₂ and ZrO₂ on one electrode, beyond the usual shift between those films, 30% of the barriers differed by over 0.25 eV (14% of their mean), and the worst by 2.5 eV, which can reverse the change on switching. So such a difference may come from the face that was found, and not from the film or electrode."], "members": [{"member": "HfO₂", "note": "Its cell has 45 Å², with an electrode strained by up to 6%. It has doubts on spin.", "r²SCAN+rVV10": -0.052}, {"member": "Hf₀.₅Zr₀.₅O₂", "note": "Its cell has 45 Å², with an electrode strained by up to 6%. It has doubts on spin.", "r²SCAN+rVV10": -0.047}, {"member": "ZrO₂", "note": "Its cell has 46 Å², with an electrode strained by up to 7%. It has doubts on a distorted electrode and spin.", "r²SCAN+rVV10": -0.043}]}, {"quantity": "the field along the polarisation, in MV/cm", "methods_and_checks": ["Each is a shorted, periodic stack at 0 K, relaxed in r²SCAN+rVV10 in VASP from one domain, with interfaces that the learned potential PET-MAD proposed. The other methods are single points on that structure. The electrodes are strained onto the film, by amounts and in cells that can differ between members. An alloy is one ordered arrangement. A stack with an electrode of pure Fe, Co or Ni has collinear spin, and any other has no spin, even if it's magnetic. A barrier is the distance from the Fermi level to the film's band edge, extrapolated to its outermost cations along the straight line of the electrostatic potential at its middle's atoms, whose slope is the field. In a polar (001) fluorite that line is fitted with a tail from each face, which falls to 31% a plane, so its field is the one that the middle would have without the faces' distortions. A cubic electrode on a perovskite starts from one registry in both polarities, and otherwise each polarity has its own lowest interfaces. A change in their bonding can outweigh the imperfect screening, and reverse the sign. The barriers' changes on switching also miss our mark. Eight are a mean of 0.7 eV (130%) from measured ones, which is worse than guessing no change. SrRuO₃'s screening length on BaTiO₃ is 2.1 and 3.4 times two measured ones. An electrode twice as thick moved two stacks' changes by 0.05 eV (14 and 10%). Faces of nearly the same energy can have very different barriers, and the search can miss a lower one. Between HfO₂, Hf₀.₅Zr₀.₅O₂ and ZrO₂ on one electrode, beyond the usual shift between those films, 30% of the barriers differed by over 0.25 eV (14% of their mean), and the worst by 2.5 eV, which can reverse the change on switching. So such a difference may come from the face that was found, and not from the film or electrode."], "members": [{"member": "HfO₂", "note": "Its cell has 45 Å², with an electrode strained by up to 6%. It has doubts on spin.", "r²SCAN+rVV10": 3.15, "PBEsol": 2.78, "LDA": 2.65, "RPBE": 2.92}, {"member": "Hf₀.₅Zr₀.₅O₂", "note": "Its cell has 45 Å², with an electrode strained by up to 6%. It has doubts on spin.", "r²SCAN+rVV10": 2.84, "PBEsol": 2.44, "LDA": 2.36, "RPBE": 2.58}, {"member": "ZrO₂", "note": "Its cell has 46 Å², with an electrode strained by up to 7%. It has doubts on a distorted electrode and spin.", "r²SCAN+rVV10": 2.62, "PBEsol": 2.21, "LDA": 2.15, "RPBE": 2.34}], "agreement": {"margin": 0.3, "all methods": {"on_each_member's_sign": {"agree": 3, "disagree": 0}, "on_each_pair's_order": {"agree": 1, "disagree": 0, "too_close_to_tell": 2}}, "PBEsol against r²SCAN+rVV10": {"on_each_member's_sign": {"agree": 3, "disagree": 0}, "on_each_pair's_order": {"agree": 2, "disagree": 0, "too_close_to_tell": 1}, "mean_difference": -0.393, "mean_absolute_difference_as_percent_of_the_mean_size": 13.7, "mean_absolute_difference_in_changes_between_members_as_percent_of_their_mean_size": 7.5}, "LDA against r²SCAN+rVV10": {"on_each_member's_sign": {"agree": 3, "disagree": 0}, "on_each_pair's_order": {"agree": 1, "disagree": 0, "too_close_to_tell": 2}, "mean_difference": -0.483, "mean_absolute_difference_as_percent_of_the_mean_size": 16.8, "mean_absolute_difference_in_changes_between_members_as_percent_of_their_mean_size": 5.7}, "RPBE against r²SCAN+rVV10": {"on_each_member's_sign": {"agree": 3, "disagree": 0}, "on_each_pair's_order": {"agree": 2, "disagree": 0, "too_close_to_tell": 1}, "mean_difference": -0.257, "mean_absolute_difference_as_percent_of_the_mean_size": 8.9, "mean_absolute_difference_in_changes_between_members_as_percent_of_their_mean_size": 9.4}}}]}